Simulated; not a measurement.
{"formula": "Ag3Cu3P2S8", "space_group": "P1", "property": "point defect", "of": {"defect": "Mg on Cu's site", "site": ["Cu", "1a", 0.494, 0.8416, 0.2468]}, "method": {"name": "r²SCAN supercell at one k-point, searched from several starting structures in PBEsol, corrected for its size, and set against HSE06's band edges", "program": "VASP 6.6.1, with our DFT code for the band edges and the permittivity, and pydefect 0.10.1 for the correction", "known_error": "Twenty donors' levels were 0.15 eV from measured ones on average, but the seven deeper than 0.1 eV were 0.4 off and the worst 1.4; formation energies were 0.5 eV off for Schottky and Frenkel pairs, nearly all in halides, and a like calculation of neutral oxygen vacancies was 0.8 eV off."}, "notes": ["The remaining notes are on the crystal's structure and ground state.", "r²SCAN puts Cu's and Ag's filled d levels too high, so such a compound's gap is typically 0.6 to 1.1 eV too narrow, and can close."], "caution": "Some of these results are doubtful; see the notes after them.", "values": {"host_band_gap_eV": 2.33, "stable_charges": [1, -1], "further_charges_may_be_stable": true, "transition_levels": [{"charges": "+1/-1", "above_valence_band_eV": 2.04, "below_conduction_band_eV": 0.29}], "formation_energy_with_fermi_level_at_valence_band_top_eV": {"+1": -0.06, "0": 2.02, "-1": 4.02}, "formation_energy_with_fermi_level_in_mid_gap_eV": 1.11, "growth_for_these_energies": {"favours_the_defect": "most", "chemical_potentials_from_elements_at_0_K_eV": {"Mg": -2.93, "Cu": -0.31}, "in_equilibrium_with": ["the phases into which the crystal would decompose, in its place", "solid Ag₃PS₄ from the Materials Project", "solid AgCu₂PS₄ from the Materials Project", "solid MgS from the Materials Project", "solid Ag₇PS₆ from the Materials Project", "solid Ag₂MgP₂S₆ from the Materials Project"]}, "capture_of_a_carrier": {"charge_before": -1, "captures": "hole", "zero_phonon_line_eV": 2.01, "relaxation_energy_eV": 0.51, "mean_phonon_energy_meV": 31, "huang_rhys_factor": null, "classical_barrier_to_nonradiative_capture_eV": 1.1, "emission_peak_if_radiative_eV": 1.5, "emission_width_at_300_K_eV": 0.4}}, "structure": {"cell": {"a": 6.261, "b": 6.365, "c": 7.705, "alpha": 89.59, "beta": 89.63, "gamma": 89.48}, "sites": [["Ag", "1a", 0, 0, 0], ["Ag", "1a", 0.0079, 0.474, 0.7398], ["Ag", "1a", 0.4834, 0.2983, 0.4914], ["Cu", "1a", 0.0023, 0.4863, 0.2464], ["Cu", "1a", 0.4877, 0.8577, 0.7512], ["Cu", "1a", 0.494, 0.8416, 0.2468], ["P", "1a", 0.4944, 0.3482, 0.0019], ["P", "1a", 0.9805, 0.974, 0.4919], ["S", "1a", 0.313, 0.9351, 0.4967], ["S", "1a", 0.3624, 0.5026, 0.2161], ["S", "1a", 0.4001, 0.0326, 1.0012], ["S", "1a", 0.4005, 0.5022, 0.7772], ["S", "1a", 0.821, 0.363, 0.0141], ["S", "1a", 0.8521, 0.8471, 0.7159], ["S", "1a", 0.859, 0.8161, 0.278], ["S", "1a", 0.8894, 0.2846, 0.4752]], "relaxed_in": "r²SCAN", "starting_structure": "a calculated one from the Materials Project"}, "ground_state": {"method": "r²SCAN", "program": "our DFT code", "energy_above_hull_meV_per_atom": 6, "magnetic_order": "none"}, "notes_on_the_results": {"notes": ["Charges from +1 to −3 were calculated, in a supercell of 64 atoms whose images lie 11.8 Å apart. There, at one mean-value k-point, away from Γ, VASP relaxed 21 defect structures with PBEsol, and then, with r²SCAN, the best at each charge that the defect held. A relaxation stops, often at its first step in the second functional, once it is predicted to gain under 4 meV more in the first or 8 meV in the second, and that gain is counted. One that runs out of steps may have up to 50 meV left. The size correction (after Kumagai and Oba) uses a static permittivity of 9.3 to 9.9 by axis. Of three sites it is on the one that is lowest at a charge of +1, by 0.01 and 0.12 eV in PBEsol. Its other charges were started only there, and on another site its levels may differ.", "Aligned by the mean electrostatic potential, HSE06's valence-band top lies 0.65 eV below r²SCAN's, and its conduction-band bottom 0.22 eV above r²SCAN's, whose gap is 1.47 eV with the supercell's settings. Unless it is said below, a deep level stays put while those edges move, so its depth changes by that edge's shift.", "The level (+1/−1) takes more than one electron at once, but there the charge 0 lies 0.04 eV higher, so near that a negative U isn't shown.", "At a charge of +1, it has 4 S at 2.42 to 2.45 Å, where Cu had 4 S at 2.30 to 2.33 Å. At a charge of −1, it has 4 S at 2.37 to 2.52 Å, where Cu had 4 S at 2.30 to 2.33 Å. At a charge of −2, with one unpaired electron and 35% of the atoms' spin on one S, it has 4 S at 2.38 to 2.48 Å, where Cu had 4 S at 2.30 to 2.33 Å, and 3 S atoms have moved 0.6 to 0.7 Å off their sites.", "At a charge of −3 it or the atoms near it can rearrange, but the best such structure that was found misses being stable by 0.11 eV where it comes nearest: it has 4 S at 2.30 to 2.54 Å, where Cu had 4 S at 2.30 to 2.33 Å, and lies 0.3 Å off the site, and one S atom has moved 1.0 Å off its site.", "These energies put the crystal 6 meV per atom above its competing phases of other formulas, which is within the functional's error, so it is taken as level with them, which narrows the chemical potentials' range or fixes them.", "At a charge of −1 the defect can capture a hole from the valence-band top, which frees 2.01 eV. The atoms then move, by 6.4 amu^½ Å in mass-weighted distance, and give 0.51 eV to phonons, so the emission peaks at 1.50 eV. Of that relaxation, 0.04 eV is the correction for the cell's size, mostly for the ions' polarisation beyond it. The motion and its forces are only those within the cell. By the forces that set off that motion, the phonons' mean energy is 31 meV, and so the Huang–Rhys factor is 17. That makes the band 0.30 eV wide at half its height in the cold, and 0.40 eV at 300 K. The two states' parabolas cross 1.1 eV up, which is the classical barrier to capture without light. Any error in HSE06's gap passes into these energies. This capture is at the level (0/−1), 2.01 eV above the valence-band top and 0.33 eV below the conduction-band bottom. That isn't among the levels above, since the state at a charge of 0 misses being stable by 0.04 eV where it comes nearest. In that state, with one unpaired electron and 62% of the atoms' spin on one P and two S, it has 4 S at 2.38 to 2.46 Å, where Cu had 4 S at 2.30 to 2.33 Å. Stiff modes rule the phonons' mean energy, and far softer ones the atoms' motion, so that Huang–Rhys factor can't be trusted. In our tests in GaN, this method's emission peaks were 0.15 to 0.9 eV too low.", "These further numbers aren't settled. At a charge of 0 the search for a trapped electron found one that is bound by 0.45 eV, but only 22% of it lies on its leading atom. The distortion that traps the electron costs 0.64 eV, so that its light would peak at 1.24 eV.", "At a charge of −2 the last electron lies on the host, is repelled by the defect, and is bound by less than the conduction-band bottom moves from r²SCAN to HSE06, so that charge isn't counted. Whether a charge more negative than −1 is stable isn't known, since that turns on an energy that this method can't give.", "These numbers aren't settled, and are only for information. With the Fermi level at the valence-band top, the formation energy came out at 6.27 eV at a charge of −2 and 8.71 eV at −3. Counted from the valence-band top, the runs put the level (−1/−2) at 2.25 eV.", "With the Fermi level less than 0.06 eV above the valence-band top its energy is below zero, so it would form until it had pushed the Fermi level back.", "This Mg has its usual valence at a charge of +1, so at −1 and −2 the last electrons may be trapped on the host's atoms beside it, or lie in its own 3s shell. Only the nearest neighbours are listed, so longer bonds may be left out."]}, "run_times": {"this_property": ["Our DFT code, r²SCAN single point (16 atoms, 36 k-points): 21 s on 4 vCPUs (AMD EPYC).", "Our DFT code, HSE06 single point with band energies (16 atoms, 54 k-points, bands at 4 k-points): 3.0 min on 32 vCPUs (AMD EPYC).", "Our DFT code, r²SCAN single point with band energies (16 atoms, 64 k-points, bands at 4 k-points): 13 s on 16 vCPUs (AMD EPYC).", "Our DFT code, r²SCAN DFPT Γ-point phonons, permittivity and Born charges with their ground state (16 atoms, 54 k-points, further k-points of its own for the field's response): 3.4 min on 16 vCPUs (AMD EPYC).", "pydefect, finite-size charge corrections, 28 runs: 2 to 3 s each on 4 vCPUs (Intel Xeon), summing to 65 s.", "Its runs, timed or not, include those on the perfect crystal, and any on an element, but not those behind its hull of competing phases."]}}